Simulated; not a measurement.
{"formula": "MgSc5S6", "space_group": "C2/m", "property": "orbital make-up of the electronic states", "method": {"name": "r²SCAN, with Löwdin's projections of the states", "program": "our DFT code", "known_error": "In our tests on 61 crystals, our DFT code and VASP agreed within 0.05 eV on a centre and 1 point on a share nine times in ten, but another choice of orbitals often changes a share by 10 to 60% of itself, and typically moves a centre by 0.1 eV, or by 0.3 for an early metal's d and 0.7 for a metal's p."}, "notes": ["Our DFT code projects the states on free atoms' orbitals, made orthogonal by Löwdin's method, and our own script averages over energy, so counts and shares are approximate.", "A shell's centre is the mean energy of the middle 80% of its filled states, over all its element's atoms, and its marks are the means around their 10% and 90% points. Its count includes its share of the bonds, so a formally empty shell has one too.", "Energies are from the Fermi level, and states are counted down to −17 eV. A shell may have gaps between its marks, so its centre is a mean and needn't be a level. Weight in a distant band can pull a mark far out, and the centre too.", "Densities of states are of both spins, and are converged to about 5%, except beside narrow peaks and in dips. Those at the Fermi level are averaged over about 0.1 eV, so beside a steep edge they take in its tail.", "The rest of the states lies in shells that aren't named, such as most elements' outer s, or in no orbital, as between the atoms. Most metals' empty p shells aren't projected on, so their neighbours' counts and shares take in part of that weight.", "The d shell of Sc is wide enough to take in part of the neighbours' states, so its weight in the filled states and at the Fermi level can be too high."], "structure": {"cell": {"a": 6.37, "b": 11.069, "c": 6.378, "beta": 109.51}, "sites": [["Mg", "2a", 0, 0, 0], ["Sc", "2d", 0, 0.5, 0.5], ["Sc", "4g", 0, 0.3334, 0], ["Sc", "4h", 0, 0.1654, 0.5], ["S", "4i", 0.2451, 0, 0.7557], ["S", "8j", 0.2464, 0.1639, 0.2483]], "relaxed_in": "r²SCAN", "starting_structure": "a calculated one from the Alexandria database"}, "values": {"filled_shells": {"Sc 3d": {"electrons_per_atom": 2.0, "centre_eV": null, "lower_mark_eV": null, "upper_mark_eV": -0.2}, "S 3p": {"electrons_per_atom": 4.9, "centre_eV": -5.62, "lower_mark_eV": -7.1, "upper_mark_eV": -4.4}}, "states_at_the_fermi_level_per_eV_per_atom": 0.38, "mean_states_per_eV_per_atom_in_ranges_from_the_fermi_level": {"−1.5 to 0 eV": 0.26, "−0.3 to 0 eV": 0.4, "0 to 0.3 eV": 0.42, "0 to 1.5 eV": 0.87}, "shares_at_the_fermi_level_percent": {"Sc 3d": 85, "S 3p": 6, "the rest": 9}, "states_at_the_fermi_level_per_eV_per_atom_of_its_element": {"Sc 3d": 0.77, "S 3p": 0.048}}, "ground_state": {"method": "r²SCAN", "program": "our DFT code", "energy_above_hull_meV_per_atom": 44, "magnetic_order": "none"}, "notes_on_the_results": {"notes": ["Part of Sc 3d lies far down, among the s bands, which pull its lower mark down to −10.2 eV, and can pull its centre too, which comes out at −3.59 eV, so neither is given as a value.", "Within 1.5 eV of the Fermi level the density of states, per eV and atom and averaged over about 0.1 eV, is highest (1.49) at the upper end of that range. Within 1.5 eV of the Fermi level it is lowest (0.093) at the lower end of that range."]}, "run_times": {"this_property": ["Our DFT code, r²SCAN single point with density of states (12 atoms, 294 k-points, 1,859-point k-mesh for the density of states): 50 s on 16 vCPUs (AMD EPYC)."]}}